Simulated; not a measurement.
{"formula": "Ba6Rh2AsI3", "space_group": "C2/m", "property": "refractive index and optical absorption", "method": {"name": "r²SCAN+rVV10 by independent particles, moved to HSE06's gap, without excitons, local fields, phonons or spin–orbit coupling", "program": "dft", "known_error": "In our tests on 54 crystals with direct gaps over 1.2 eV, it missed the refractive index measured below the gap by 3% on average, while Abbe numbers were about a quarter too high, and absorption near the edge was often only half the measured."}, "notes": ["If p, d or f levels of I form a band edge, spin–orbit coupling mixes them, which can brighten a weak or forbidden transition, though not one that parity forbids, and can shrink the spread between polarisations.", "The onsets share the error of HSE06's gap. In our tests on 13 compounds of Ru, Rh or Os without moments, to which it gave under 2.3 eV, HSE06's gap was always wider than the measured one, by 0.35 eV on average.", "Coordinates of k are in the reciprocal axes of the conventional cell.", "The remaining notes are on the crystal's structure and ground state.", "In our tests on compounds of Rh, Ir, Pd, Pt or Au with oxygen or a halogen, the gap in r²SCAN+rVV10 was typically 30 to 50% narrower than HSE06's, which may itself be too wide."], "values": {"refractive_index_at_long_wavelengths": 2.91, "electronic_permittivity": 8.48, "refractive_index_at_589_nm": 3.27, "refractive_index_at_589_nm_by_polarisation": {"at 21° from c": 2.97, "along b": 3.4, "at 39° from a": 3.44}, "birefringence_at_long_wavelengths": 0.128, "birefringence_at_589_nm": 0.472, "abbe_number": null, "onset_of_direct_absorption_at_1_per_μm_eV": 1.47, "onset_above_band_gap_eV": 0.21, "onset_of_direct_absorption_at_10_per_μm_eV": 1.77, "direct_absorption_at_589_nm_per_μm": 32, "efficiency_of_an_ideal_solar_cell_0.5_μm_thick_by_direct_absorption_percent": 27.4}, "structure": {"cell": {"a": 8.019, "b": 13.888, "c": 8.698, "beta": 107.92}, "sites": [["Ba", "4i", 0.2796, 0, 0.804], ["Ba", "8j", 0.2381, 0.1725, 0.1973], ["Rh", "4g", 0, 0.333, 0], ["As", "2a", 0, 0, 0], ["I", "2d", 0, 0.5, 0.5], ["I", "4h", 0, 0.1636, 0.5]], "relaxed_in": "r²SCAN+rVV10", "starting_structure": "a calculated one from the Alexandria database"}, "ground_state": {"method": "r²SCAN+rVV10", "program": "dft", "energy_above_hull_meV_per_atom": 0, "magnetic_order": "none"}, "notes_on_the_results": {"notes": ["Every transition is moved up by 0.08 eV, which makes the least direct gap 1.27 eV, as in HSE06. That is also its band gap, to within 0.02 eV.", "The transition across r²SCAN+rVV10's least direct gap, at the zone-boundary point k = (0, 0, 0.5), is forbidden or nearly so: its Kane energy 2|p|²/m is under 0.01 eV. The first transition at that point whose mean Kane energy is 1 eV or more lies 0.53 eV higher.", "Some polarisation reaches 1 per μm at 1.44 eV, and at 1.55 eV all of them do, a spread of 0.11 eV. The first polarisation lies perpendicular to the bc plane and the last nearly perpendicular to the ab plane, 65° apart.", "Up to 8 eV, the mean ε₂, smoothed by 0.1 eV, has peaks of 11 at 2.3 eV, 5.6 at 4.8 eV and 5.5 at 5.6 eV.", "Light of 589 nm lies above the direct gap, so the index there is the real part of a complex one, which we haven't tested and which can change fast with the wavelength. The mean index doesn't rise from 656 nm to 486, where it is 4.01 and 2.62, so it has no Abbe number.", "Sunlight (AM1.5G) offers 37.1 mA/cm² above the band gap of 1.26 eV, of which a film 500 nm thick on a mirror, with no reflection at its front, absorbs 31.0. With only the radiative loss of a perfect absorber with that gap, a film's efficiency would be 27.4%."]}, "run_times": {"this_property": ["HSE06 single point with band energies (12 atoms, 36 k-points, bands at 4 k-points): 37 s on 32 vCPUs (Intel Xeon).", "r²SCAN+rVV10 single point with independent-particle optics (12 atoms, 36 k-points, 198 bands, k·p interpolation between the k-points): 4.0 min on 4 vCPUs (Intel Xeon).", "r²SCAN+rVV10 single point with independent-particle optics (12 atoms, 36 k-points, 1 k-point for the optics, 62 empty bands): 1.9 min on 4 vCPUs (Intel Xeon).", "Together these used 43 vCPU-minutes."]}}